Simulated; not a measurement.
{"formula": "Na2S2", "space_group": "P6_3/mmc", "property": "effective masses", "method": {"name": "r²SCAN without spin–orbit coupling or phonons, as the bare bands' conductivity masses, averaged over each edge's carriers at 300 K", "program": "The DFT code and BoltzTraP2 26.3.1", "known_error": "In our tests against HSE06 with spin–orbit coupling, r²SCAN's mean masses were 8% off for the electrons of 12 semiconductors and 13% off for the holes of nine, which were mostly too light."}, "notes": ["A carrier's mass is the harmonic mean over directions.", "The distance to the next band is the least at one k-point, among the states within 0.1 eV of the edge.", "The remaining notes are on the crystal's structure and ground state.", "The gap in r²SCAN is typically 20 to 30% too narrow, by our tests."], "structure": {"cell": {"a": 4.457, "c": 10.214}, "sites": [["Na", "2a", 0, 0, 0], ["Na", "2c", "1/3", "2/3", 0.25], ["S", "4f", "1/3", "2/3", 0.6443]], "relaxed_in": "r²SCAN", "starting_structure": "a calculated one from the Materials Project"}, "values": {"electron_mass_mₑ": 0.57, "electron_masses_by_direction_mₑ": {"in the ab plane": 0.77, "along c": 0.38}, "electron_density_of_states_mass_mₑ": 0.57, "effective_density_of_conduction_states_at_300_K_per_cm3": 1.1e+19, "conduction_bottom_at": "Γ", "distance_to_the_next_conduction_band_eV": 1.24, "hole_mass_mₑ": 2.2, "hole_masses_by_direction_mₑ": {"in the ab plane": 3.4, "along c": 1.3}, "hole_density_of_states_mass_mₑ": 4.5, "effective_density_of_valence_states_at_300_K_per_cm3": 2.4e+20, "valence_top_at": "Γ", "distance_to_the_next_valence_band_eV": 0.0}, "ground_state": {"method": "r²SCAN", "program": "dft", "energy_above_hull_meV_per_atom": 0, "magnetic_order": "none"}, "notes_on_the_results": {"notes": ["Two bands meet at the valence top."]}, "run_times": {"this_property": ["r²SCAN single point with band energies, 2 runs (8 atoms, 75 k-points): 5 s (bands at 36 k-points) and 9 s (bands at 153 k-points) on 4 vCPUs (AMD EPYC).", "r²SCAN single point with band energies, 3 runs (8 atoms, 75 k-points): from 5 s (bands at 178 k-points) to 6 s (bands at 320 k-points) on 16 vCPUs (AMD EPYC), summing to 16 s.", "BoltzTraP2, band interpolation and Boltzmann transport (8 atoms, 5 bands, 343 irreducible k-points): 5 s on 4 vCPUs (AMD EPYC).", "Together these used 5.5 vCPU-minutes."]}}